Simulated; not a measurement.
{"formula": "SnV3O9", "space_group": "Cc", "property": "infrared spectrum", "method": {"name": "r²SCAN+U (U = 1 eV on V), from the harmonic vibrations at Γ and the Born charges, with those charges from Berry phases, and with the electronic permittivity in HSE06", "program": "dft", "known_error": "In our tests of r²SCAN on 200 measured infrared and Raman lines of 41 crystals, half of the frequencies were within 1.6% and nine in ten within 7%, soft ones worst, but no intensity was compared with a measurement; none of those tests was on a magnet."}, "notes": ["In our tests HSE06's electronic permittivity was 5% below the measured one in MnO, and 7 to 25% below PBEsol+U's in four oxides.", "By symmetry, the optical modes are 37A′ + 38A″, seen in both Raman and infrared spectra.", "Only a few kinds of bond are examined in naming a mode's motion, so it may also stretch others.", "The lines are at their harmonic, transverse frequencies. Stability away from Γ wasn't calculated. Intensities are areas, averaged over directions and for a mole of the formula as it's written. A relative one has the largest as 100. Brackets give the direction of the field that is absorbed. Only the main shares of the kinetic energy are given.", "The values leave out spin–orbit coupling.", "The remaining notes are on the crystal's structure and ground state.", "r²SCAN+U can choose the wrong magnetic order, or give one to a crystal that really has none.", "A U can give moments to a compound with one d electron that really has none, as it does the metal SrVO₃, and VO₂, whose ions really pair."], "caution": "Some of these results are doubtful; see the notes after them.", "structure": {"cell": {"a": 14.309, "b": 7.105, "c": 10.277, "beta": 126.4}, "sites": [["Sn", "4a", 0, 0.2454, 0], ["V", "4a", 0.127, 0.4051, 0.8166], ["V", "4a", 0.2528, 0.0352, 0.7539], ["V", "4a", 0.3676, 0.3997, 0.6778], ["O", "4a", 0.0189, 0.3616, 0.8359], ["O", "4a", 0.0951, 0.4582, 0.1597], ["O", "4a", 0.1479, 0.0941, 0.0941], ["O", "4a", 0.1921, 0.1821, 0.8156], ["O", "4a", 0.25, 0.4954, 0.504], ["O", "4a", 0.3235, 0.1726, 0.6962], ["O", "4a", 0.35, 0.1086, 0.4078], ["O", "4a", 0.4051, 0.4693, 0.3385], ["O", "4a", 0.4786, 0.3739, 0.6631]], "relaxed_in": "r²SCAN+U (U = 1 eV on V)", "starting_structure": "a calculated one from the Alexandria database"}, "values": {"infrared_active_lines": 75, "strongest_line_cm-1": 856, "its_intensity_km_per_mol": 2678, "total_intensity_km_per_mol": 17638, "highest_polar_longitudinal_frequency_cm-1": 1021, "lines": [{"frequency_cm-1": 50, "symmetry": "A′ (⊥ b)", "relative_intensity": 0, "raman_active": true, "kinetic_energy": "O 71%, Sn 19%"}, {"frequency_cm-1": 70, "symmetry": "A″ (∥ b)", "relative_intensity": 0, "raman_active": true, "kinetic_energy": "O 59%, V 41%"}, {"frequency_cm-1": 83, "symmetry": "A″ (∥ b)", "relative_intensity": 0, "raman_active": true, "kinetic_energy": "O 57%, Sn 28%"}, {"frequency_cm-1": 84, "symmetry": "A′ (⊥ b)", "relative_intensity": 0, "raman_active": true, "kinetic_energy": "O 62%, V 27%"}, {"frequency_cm-1": 88, "symmetry": "A″ (∥ b)", "relative_intensity": 1, "raman_active": true, "kinetic_energy": "O 64%, Sn 20%, V 16%"}, {"frequency_cm-1": 100, "symmetry": "A″ (∥ b)", "relative_intensity": 0, "raman_active": true, "kinetic_energy": "O 57%, V 39%"}, {"frequency_cm-1": 114, "symmetry": "A″ (∥ b)", "relative_intensity": 0, "raman_active": true, "kinetic_energy": "O 90%"}, {"frequency_cm-1": 114, "symmetry": "A′ (⊥ b)", "relative_intensity": 1, "raman_active": true, "kinetic_energy": "O 51%, V 38%"}, {"frequency_cm-1": 134, "symmetry": "A′ (⊥ b)", "relative_intensity": 1, "raman_active": true, "kinetic_energy": "O 67%, V 18%, Sn 16%"}, {"frequency_cm-1": 136, "symmetry": "A″ (∥ b)", "relative_intensity": 0, "raman_active": true, "kinetic_energy": "Sn 53%, O 31%, V 15%"}, {"frequency_cm-1": 140, "symmetry": "A′ (⊥ b)", "relative_intensity": 0, "raman_active": true, "kinetic_energy": "O 60%, V 38%"}, {"frequency_cm-1": 144, "symmetry": "A″ (∥ b)", "relative_intensity": 0, "raman_active": true, "kinetic_energy": "O 76%, V 23%"}, {"frequency_cm-1": 147, "symmetry": "A′ (⊥ b)", "relative_intensity": 0, "raman_active": true, "kinetic_energy": "O 89%"}, {"frequency_cm-1": 154, "symmetry": "A′ (⊥ b)", "relative_intensity": 2, "raman_active": true, "kinetic_energy": "O 52%, Sn 35%"}, {"frequency_cm-1": 162, "symmetry": "A′ (⊥ b)", "relative_intensity": 1, "raman_active": true, "kinetic_energy": "O 76%, Sn 20%"}, {"frequency_cm-1": 166, "symmetry": "A″ (∥ b)", "relative_intensity": 0, "raman_active": true, "kinetic_energy": "O 69%, V 23%"}, {"frequency_cm-1": 174, "symmetry": "A″ (∥ b)", "relative_intensity": 0, "raman_active": true, "kinetic_energy": "O 53%, Sn 33%"}, {"frequency_cm-1": 178, "symmetry": "A″ (∥ b)", "relative_intensity": 0, "raman_active": true, "kinetic_energy": "O 68%, V 30%"}, {"frequency_cm-1": 191, "symmetry": "A′ (⊥ b)", "relative_intensity": 0, "raman_active": true, "kinetic_energy": "O 70%, V 29%"}, {"frequency_cm-1": 208, "symmetry": "A′ (⊥ b)", "relative_intensity": 4, "raman_active": true, "kinetic_energy": "O 53%, Sn 29%, V 17%"}, {"frequency_cm-1": 213, "symmetry": "A′ (⊥ b)", "relative_intensity": 3, "raman_active": true, "kinetic_energy": "O 69%, V 28%"}, {"frequency_cm-1": 216, "symmetry": "A″ (∥ b)", "relative_intensity": 6, "raman_active": true, "kinetic_energy": "O 66%, Sn 20%"}, {"frequency_cm-1": 224, "symmetry": "A′ (⊥ b)", "relative_intensity": 5, "raman_active": true, "kinetic_energy": "O 63%, V 25%"}, {"frequency_cm-1": 232, "symmetry": "A″ (∥ b)", "relative_intensity": 3, "raman_active": true, "kinetic_energy": "O 65%, V 18%, Sn 16%"}, {"frequency_cm-1": 235, "symmetry": "A″ (∥ b)", "relative_intensity": 5, "raman_active": true, "kinetic_energy": "O 69%, Sn 16%"}, {"frequency_cm-1": 245, "symmetry": "A′ (⊥ b)", "relative_intensity": 2, "raman_active": true, "kinetic_energy": "O 77%, V 17%"}, {"frequency_cm-1": 247, "symmetry": "A″ (∥ b)", "relative_intensity": 0, "raman_active": true, "kinetic_energy": "O 78%, V 19%"}, {"frequency_cm-1": 260, "symmetry": "A′ (⊥ b)", "relative_intensity": 3, "raman_active": true, "kinetic_energy": "O 73%, V 19%"}, {"frequency_cm-1": 260, "symmetry": "A″ (∥ b)", "relative_intensity": 0, "raman_active": true, "kinetic_energy": "O 88%"}, {"frequency_cm-1": 283, "symmetry": "A″ (∥ b)", "relative_intensity": 1, "raman_active": true, "kinetic_energy": "O 70%, V 30%"}, {"frequency_cm-1": 283, "symmetry": "A′ (⊥ b)", "relative_intensity": 2, "raman_active": true, "kinetic_energy": "O 78%, V 17%"}, {"frequency_cm-1": 291, "symmetry": "A′ (⊥ b)", "relative_intensity": 6, "raman_active": true, "kinetic_energy": "O 83%"}, {"frequency_cm-1": 296, "symmetry": "A″ (∥ b)", "relative_intensity": 0, "raman_active": true, "kinetic_energy": "O 73%, V 26%"}, {"frequency_cm-1": 297, "symmetry": "A′ (⊥ b)", "relative_intensity": 0, "raman_active": true, "kinetic_energy": "O 91%"}, {"frequency_cm-1": 313, "symmetry": "A″ (∥ b)", "relative_intensity": 6, "raman_active": true, "kinetic_energy": "O 84%"}, {"frequency_cm-1": 315, "symmetry": "A′ (⊥ b)", "relative_intensity": 2, "raman_active": true, "kinetic_energy": "O 83%"}, {"frequency_cm-1": 318, "symmetry": "A″ (∥ b)", "relative_intensity": 4, "raman_active": true, "kinetic_energy": "O 90%"}, {"frequency_cm-1": 327, "symmetry": "A″ (∥ b)", "relative_intensity": 0, "raman_active": true, "kinetic_energy": "O 84%"}, {"frequency_cm-1": 331, "symmetry": "A′ (⊥ b)", "relative_intensity": 2, "raman_active": true, "kinetic_energy": "O 88%"}, {"frequency_cm-1": 331, "symmetry": "A″ (∥ b)", "relative_intensity": 1, "raman_active": true, "kinetic_energy": "O 84%"}, {"frequency_cm-1": 337, "symmetry": "A′ (⊥ b)", "relative_intensity": 9, "raman_active": true, "kinetic_energy": "O 84%, V 15%"}, {"frequency_cm-1": 358, "symmetry": "A″ (∥ b)", "relative_intensity": 0, "raman_active": true, "kinetic_energy": "O 73%, V 26%"}, {"frequency_cm-1": 374, "symmetry": "A′ (⊥ b)", "relative_intensity": 0, "raman_active": true, "kinetic_energy": "O 76%, V 23%"}, {"frequency_cm-1": 378, "symmetry": "A″ (∥ b)", "relative_intensity": 0, "raman_active": true, "kinetic_energy": "O 73%"}, {"frequency_cm-1": 381, "symmetry": "A′ (⊥ b)", "relative_intensity": 0, "raman_active": true, "kinetic_energy": "O 67%, V 22%"}, {"frequency_cm-1": 387, "symmetry": "A′ (⊥ b)", "relative_intensity": 0, "raman_active": true, "kinetic_energy": "O 86%"}, {"frequency_cm-1": 399, "symmetry": "A″ (∥ b)", "relative_intensity": 0, "raman_active": true, "kinetic_energy": "O 70%, V 16%"}, {"frequency_cm-1": 424, "symmetry": "A″ (∥ b)", "relative_intensity": 0, "raman_active": true, "kinetic_energy": "O 70%, V 30%"}, {"frequency_cm-1": 425, "symmetry": "A′ (⊥ b)", "relative_intensity": 7, "raman_active": true, "kinetic_energy": "O 52%, V 33%, Sn 15%"}, {"frequency_cm-1": 435, "symmetry": "A″ (∥ b)", "relative_intensity": 5, "raman_active": true, "kinetic_energy": "O 63%, V 23%"}, {"frequency_cm-1": 435, "symmetry": "A′ (⊥ b)", "relative_intensity": 2, "raman_active": true, "kinetic_energy": "O 68%, V 20%"}, {"frequency_cm-1": 448, "symmetry": "A″ (∥ b)", "relative_intensity": 8, "raman_active": true, "kinetic_energy": "O 56%, V 42%"}, {"frequency_cm-1": 451, "symmetry": "A′ (⊥ b)", "relative_intensity": 2, "raman_active": true, "kinetic_energy": "O 63%, V 34%"}, {"frequency_cm-1": 471, "symmetry": "A″ (∥ b)", "relative_intensity": 8, "raman_active": true, "kinetic_energy": "V 57%, O 38%"}, {"frequency_cm-1": 474, "symmetry": "A′ (⊥ b)", "relative_intensity": 0, "raman_active": true, "kinetic_energy": "V 66%, O 33%"}, {"frequency_cm-1": 527, "symmetry": "A′ (⊥ b)", "relative_intensity": 4, "raman_active": true, "kinetic_energy": "V 54%, O 45%"}, {"frequency_cm-1": 549, "symmetry": "A″ (∥ b)", "relative_intensity": 3, "raman_active": true, "kinetic_energy": "V 59%, O 41%"}, {"frequency_cm-1": 711, "symmetry": "A′ (⊥ b)", "relative_intensity": 61, "raman_active": true, "kinetic_energy": "O 71%, V 29%", "motion": "stretches V–O"}, {"frequency_cm-1": 733, "symmetry": "A″ (∥ b)", "relative_intensity": 2, "raman_active": true, "kinetic_energy": "O 80%, V 20%", "motion": "stretches V–O"}, {"frequency_cm-1": 739, "symmetry": "A″ (∥ b)", "relative_intensity": 32, "raman_active": true, "kinetic_energy": "O 74%, V 26%", "motion": "stretches V–O"}, {"frequency_cm-1": 746, "symmetry": "A′ (⊥ b)", "relative_intensity": 12, "raman_active": true, "kinetic_energy": "O 79%, V 21%", "motion": "stretches V–O"}, {"frequency_cm-1": 782, "symmetry": "A′ (⊥ b)", "relative_intensity": 39, "raman_active": true, "kinetic_energy": "O 70%, V 30%", "motion": "stretches V–O"}, {"frequency_cm-1": 788, "symmetry": "A″ (∥ b)", "relative_intensity": 1, "raman_active": true, "kinetic_energy": "O 67%, V 33%", "motion": "stretches V–O"}, {"frequency_cm-1": 795, "symmetry": "A′ (⊥ b)", "relative_intensity": 6, "raman_active": true, "kinetic_energy": "O 69%, V 31%", "motion": "stretches V–O"}, {"frequency_cm-1": 820, "symmetry": "A″ (∥ b)", "relative_intensity": 72, "raman_active": true, "kinetic_energy": "O 79%, V 21%", "motion": "stretches V–O"}, {"frequency_cm-1": 838, "symmetry": "A′ (⊥ b)", "relative_intensity": 90, "raman_active": true, "kinetic_energy": "O 78%, V 22%", "motion": "stretches V–O"}, {"frequency_cm-1": 844, "symmetry": "A″ (∥ b)", "relative_intensity": 68, "raman_active": true, "kinetic_energy": "O 75%, V 25%", "motion": "stretches V–O"}, {"frequency_cm-1": 856, "symmetry": "A′ (⊥ b)", "relative_intensity": 100, "raman_active": true, "kinetic_energy": "O 72%, V 28%", "motion": "stretches V–O"}, {"frequency_cm-1": 866, "symmetry": "A′ (⊥ b)", "relative_intensity": 40, "raman_active": true, "kinetic_energy": "O 75%, V 25%", "motion": "stretches V–O"}, {"frequency_cm-1": 871, "symmetry": "A″ (∥ b)", "relative_intensity": 11, "raman_active": true, "kinetic_energy": "O 75%, V 25%", "motion": "stretches V–O"}, {"frequency_cm-1": 900, "symmetry": "A″ (∥ b)", "relative_intensity": 3, "raman_active": true, "kinetic_energy": "O 89%", "motion": "stretches V–O"}, {"frequency_cm-1": 903, "symmetry": "A′ (⊥ b)", "relative_intensity": 7, "raman_active": true, "kinetic_energy": "O 98%", "motion": "stretches V–O"}, {"frequency_cm-1": 933, "symmetry": "A″ (∥ b)", "relative_intensity": 0, "raman_active": true, "kinetic_energy": "O 92%", "motion": "stretches V–O"}, {"frequency_cm-1": 974, "symmetry": "A′ (⊥ b)", "relative_intensity": 0, "raman_active": true, "kinetic_energy": "O 87%", "motion": "stretches V–O"}, {"frequency_cm-1": 1008, "symmetry": "A″ (∥ b)", "relative_intensity": 0, "raman_active": true, "kinetic_energy": "O 77%, V 23%", "motion": "stretches V–O"}]}, "ground_state": {"method": "r²SCAN+U", "program": "dft", "energy_above_hull_meV_per_atom": 38, "magnetic_order": "ferromagnetic", "kind_of_order_is_decided_in_this_method": false}, "notes_on_the_results": {"notes": ["The second strongest line, at 838 cm⁻¹, is 90% as strong as the strongest, so a small error could make them change places.", "The Born charges, as means over directions and each element's atoms, are 5.96 for Sn, 3.85 for V and −1.94 for O. A line's dipole needn't follow from the mean Born charges, since their principal values run from 0.73 to 5.93 for V and from −6.34 to 0.43 for O.", "The remaining notes are on the crystal's structure and ground state.", "The magnetic order is undecided, since the lowest states are too close to rank with confidence."]}, "run_times": {"this_property": ["r²SCAN+U finite-difference Γ-point phonons with their ground state (26 atoms, 60 k-points, spin-polarised): 65 min on 16 vCPUs (AMD EPYC).", "r²SCAN+U single point with Berry-phase polarisation, 79 runs (26 atoms, 6×6×6 k-mesh, spin-polarised): 6.0 to 14 min each on 16 vCPUs (AMD EPYC), summing to 11 h.", "HSE06 single point (26 atoms, 24 k-points, spin-polarised): 17 min on 16 vCPUs (AMD EPYC).", "HSE06 DFPT permittivity and Born charges with their ground state (26 atoms, 24 k-points, spin-polarised): 1.8 h on 32 vCPUs (AMD EPYC).", "Together these used 260 vCPU-hours."]}}